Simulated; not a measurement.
{"formula": "SrLaCoFeO6", "space_group": "Cm", "property": "relaxed structure and formation energy", "method": {"name": "r²SCAN+U (U = 2.3 eV on Co and 2.5 eV on Fe)", "program": "dft", "known_error": "On oxides and halides with a U in our tests, it missed measured formation enthalpies by 0.03 eV per atom and volumes by 1% on average. Its competing phases and elements may have used one too. Put on one zero, their energies agreed within 0.13 meV per atom in nine of ten, but about one magnetic run in fifty ended in another state."}, "notes": ["The hull is built from a list of measured and predicted phases of these elements, in the same method. Most of those were relaxed by a learned potential and then loosely by DFT, which in a few left the potential's cell as it was.", "The energies of the metals with a U, and of O₂, F₂ and Cl₂, each have a shift that is fitted to measured formation enthalpies.", "A label such as O1 counts that element's sites, in the structure's order.", "The formation energy is relative to fcc Sr (ferromagnetic in r²SCAN, unlike the real metal; the moments lower that metal by about 8 meV per Sr atom), double hcp La, Co's fitted energy, Fe's fitted energy and O₂'s fitted energy.", "In our tests on oxides, the gap in r²SCAN with a U missed measured ones by 0.5 eV on average, and was about as often too wide as too narrow.", "r²SCAN+U can choose the wrong magnetic order, or give one to a crystal that really has none."], "caution": "Some of these results are doubtful; see the notes after them.", "structure": {"cell": {"a": 9.417, "b": 5.428, "c": 5.477, "beta": 125.46}, "sites": [["Sr", "2a", 0, 0, 0], ["La", "2a", 0.4993, 0, 0.4966], ["Co", "2a", 0.75, 0, 0.2497], ["Fe", "2a", 0.2496, 0, 0.7493], ["O", "2a", 0.5025, 0, 0.9518], ["O", "2a", 0.9969, 0, 0.5355], ["O", "4b", 0.2261, 0.2569, 0.4754], ["O", "4b", 0.2732, 0.2499, 0.0308]], "relaxed_in": "r²SCAN+U (U = 2.3 eV on Co and 2.5 eV on Fe)", "before_relaxation": {"source": "a calculated one from the Materials Project", "space_group": "R3m", "cell": {"a": 5.502, "c": 26.973}, "sites": [["Sr", "3a", 0, 0, 0], ["Sr", "3a", 0, 0, 0.4984], ["La", "3a", 0, 0, 0.2468], ["La", "3a", 0, 0, 0.7514], ["Co", "3a", 0, 0, 0.1239], ["Co", "3a", 0, 0, 0.6251], ["Fe", "3a", 0, 0, 0.3743], ["Fe", "3a", 0, 0, 0.8744], ["O", "9b", 0.163, 0.837, 0.0835], ["O", "9b", 0.1654, 0.8346, 0.5823], ["O", "9b", 0.1675, 0.8325, 0.3322], ["O", "9b", 0.1703, 0.8297, 0.8313]]}}, "values": {"formation_energy_eV_per_atom": -2.4, "energy_above_hull_meV_per_atom": 2, "band_gap_eV": 0.18, "gap_is_direct": false, "least_direct_gap_eV": 0.91, "density_g_per_cm3": 6.37, "volume_Å3_per_atom": 11.4, "magnetic_order": "ferromagnetic", "kind_of_order_is_decided_in_this_method": true, "net_moment_μB_per_formula_unit": 6.0, "dimensions_of_bonding": 3, "is_polar": true, "nearest_neighbours_Å": {"Co–O": 1.91, "Fe–O": 1.95, "La–O": 2.48, "Sr–O": 2.53}, "neighbours": {"Sr": "12 O at 2.53 to 2.95 Å [SrO₁₂ cuboctahedron]", "La": "12 O at 2.48 to 3.00 Å [LaO₁₂ cuboctahedron]", "Co": "6 O (5 at 1.91 and 1 at 1.92 Å) [CoO₆ octahedron]", "Fe": "6 O (1 at 1.95, 3 at 1.96 and 2 at 1.97 Å) [FeO₆ octahedron]", "O1 and O4": "1 Co at 1.91 to 1.92 Å, 1 Fe at 1.96 to 1.97 Å (Co–O–Fe 164 to 169°), 2 La (1 at 2.48 to 2.57 and 1 at 2.88 to 3.00 Å) and 2 Sr at 2.62 to 2.83 Å", "O2": "1 Co at 1.91 Å, 1 Fe at 1.95 Å (Co–O–Fe 167°), 2 Sr at 2.53 and 2.95 Å and 2 La at 2.72 Å", "O3": "1 Co at 1.91 Å, 1 Fe at 1.96 Å (Co–O–Fe 169°), 2 La at 2.57 and 2.87 Å and 2 Sr at 2.61 and 2.84 Å"}, "shortest_distances_of_other_pairs_Å": {"La–Co": 3.32, "Sr–Co": 3.32, "La–Fe": 3.32, "Sr–Fe": 3.32, "Sr–La": 3.83, "Co–Fe": 3.83}, "lowest_mixture_of_other_formulas": [{"formula": "Sr3LaFe4O12", "space_group": "Im-3m", "share_of_atoms": 0.339, "formation_energy_eV_per_atom": -2.396, "structure_is_by_analogy": true}, {"formula": "La2CoFeO6", "space_group": "P2_1/c", "share_of_atoms": 0.323, "formation_energy_eV_per_atom": -2.707, "structure_is_from": "the Materials Project"}, {"formula": "Sr6Co5O15", "space_group": "R3", "share_of_atoms": 0.16, "formation_energy_eV_per_atom": -2.112, "structure_is_from": "the Materials Project"}, {"formula": "SrCo3O6", "space_group": "C2", "share_of_atoms": 0.123, "formation_energy_eV_per_atom": -1.619, "structure_is_by_analogy": true}, {"formula": "La2O2(O2)", "space_group": "C2/m", "share_of_atoms": 0.055, "formation_energy_eV_per_atom": -3.24, "structure_is_by_analogy": true}], "energy_above_that_mixture_meV_per_atom": 2}, "notes_on_the_results": {"notes": ["DFT reaches this structure both by itself and after a learned potential has taken the relaxation's first steps. No distortion of lower symmetry was looked for, except any that an order of spins or orbitals brings, so the crystal may be unstable against one.", "The crystal's relaxation began in space group R3m with 20 atoms in the primitive cell, and didn't keep that symmetry.", "Through its 12 O, Sr shares faces with 6 La, 4 Co and 4 Fe, and corners with 12 Sr. Through its 12 O, La shares faces with 6 Sr, 4 Co and 4 Fe, and corners with 12 La. Through its 6 O, Co shares faces with 4 Sr and 4 La, and corners with 6 Fe. Through its 6 O, Fe shares faces with 4 Sr and 4 La, and corners with 6 Co.", "Another structure of this formula, one from the Materials Project in space group F-43m, lies 6 meV per atom above the crystal.", "Occupations of the d shells' natural orbitals, out of 1 for each spin, with U = 2.3 eV on Co and 2.5 eV on Fe: Co, majority 1.00 × 3, 0.69 × 2 and minority 0.99 × 2, 0.29, 0.28, 0.15; Fe, majority 1.00 × 3, 0.94 × 2 and minority 0.26 × 2, 0.14 × 2, 0.13.", "The electrons with a U may settle in several states, and this is the lowest that a search found in this cell.", "The band gap is indirect, from the zone-boundary point k = (1, 0, −0.5) to a point near k = (0.86, 0, 0). Both edges of the gap belong to the majority spin. The least direct gap within one spin lies at the zone-boundary point k = (0, 0, 0.5). Here k is in the reciprocal axes of the conventional cell."]}, "run_times": {"relaxation_and_ground_state": ["r²SCAN+U single point, 32 runs (20 atoms, spin-polarised): from 17 s (32 k-points) to 2.9 min (50 k-points) on 4 vCPUs (AMD EPYC), summing to 25 min.", "r²SCAN+U single point, 48 runs (spin-polarised): from 13 s (20 atoms, 81 k-points, light settings) to 3.4 min (40 atoms, 54 k-points, light settings) on 16 vCPUs (AMD EPYC), summing to 49 min.", "r²SCAN+U search for the lowest filling of the orbitals, 4 runs (20 atoms, spin-polarised, light settings): from 3.1 min (15 k-points) to 16 min (16 k-points) on 4 vCPUs (AMD EPYC), summing to 36 min.", "r²SCAN+U search for the lowest filling of the orbitals (80 atoms, 4 k-points, spin-polarised, light settings): 81 s on 16 vCPUs (AMD EPYC).", "r²SCAN+U relaxation, 18 runs (spin-polarised): from 26 s (20 atoms, 49 k-points, 6 steps) to 9.4 min (80 atoms, 64 k-points, 2 steps) on 16 vCPUs (AMD EPYC), summing to 55 min.", "r²SCAN+U single point, 2 runs (20 atoms, light settings): 19 s (108 k-points) and 81 s (81 k-points) on 4 vCPUs (AMD EPYC).", "r²SCAN+U single point (20 atoms, 81 k-points, light settings): 48 s on 16 vCPUs (AMD EPYC).", "r²SCAN+U single point with band energies, 2 runs (10 atoms, 7×7×7 k-mesh, spin-polarised): 21 s (bands at 51 k-points) and 42 s (bands at 285 k-points) on 16 vCPUs (AMD EPYC).", "Together these used 33 vCPU-hours."]}}